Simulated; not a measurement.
{"formula": "Pt3Zn5", "space_group": "Cmmm", "property": "Bader charges", "method": {"name": "r²SCAN, with Bader's analysis of the density", "program": "our DFT code", "known_error": "In our tests on over 100 crystals, our DFT code's and VASP's mean charges of an element differed by 0.01 e in the median, and by about 0.3 e at most, in perchlorates, where our DFT code's match a calculation with all the electrons."}, "notes": ["Sites are numbered by element in the order of the structure's list, and are given only where an element's atoms differ by 0.05 e or more.", "A Bader charge is not an oxidation state: in a salt it's usually smaller, and in an alloy it also counts how the atoms share the space.", "Our own script averages the atoms' charges, and gives any maximum of the density on a bond between two like atoms of a non-metal or metalloid to those atoms.", "Electrons between the atoms, as in an electride, count as an atom's unless the density has a maximum there.", "The values leave out spin–orbit coupling."], "values": {"mean_charges_e": {"Pt": -0.83, "Zn": 0.5}, "charges_of_unlike_sites_e": {"Zn1": 0.43, "Zn2": 0.49, "Zn3": 0.54}, "mean_basin_volumes_Å3": {"Pt": 19.0, "Zn": 11.2}}, "structure": {"cell": {"a": 7.336, "b": 7.667, "c": 4.023}, "sites": [["Pt", "2a", 0, 0, 0], ["Pt", "4h", 0.2853, 0, 0.5], ["Zn", "2b", 0.5, 0, 0], ["Zn", "4e", 0.25, 0.25, 0], ["Zn", "4j", 0, 0.22, 0.5]], "relaxed_in": "r²SCAN", "starting_structure": "a calculated one from the Alexandria database"}, "ground_state": {"method": "r²SCAN", "program": "our DFT code", "energy_above_hull_meV_per_atom": 29, "magnetic_order": "none"}, "run_times": {"this_property": ["Our DFT code, r²SCAN single point with Bader charges (8 atoms, 800 k-points): 38 s on 4 vCPUs (AMD EPYC)."]}}